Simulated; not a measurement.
{"material": "amorphous Nb₁O₁.₅₂N₀.₆₅ on monolayer MoTe₂", "family": "amorphous insulators on monolayer channels", "design": {"channel": "MoTe2", "host": "Nb", "guest": null, "share": 0.5, "nitrogen": 0.3}, "what": "band alignment of amorphous Nb₁O₁.₅₂N₀.₆₅ and monolayer MoTe₂, as the mean of 14 stacks", "method": "A stack is periodic, with one perfect trigonal prismatic sheet of 12 formula units between the two faces of a film of the insulator. The film was melted and quenched alone by the learned potential PET-MAD, with every mass set to 25 u, and four hydrogens on each face, which extra anions balance (two H₂O in an oxide). Restraints kept it within 21 Å, the anions apart, and each hydrogen on an anion near its face. That potential, with D3's dispersion, laid the sheet on the film and set the stack's height. Then r²SCAN+rVV10 relaxed its atoms for up to about eight steps at Γ, and r²SCAN at one other k-point lined up the sheet and the film's middle by the potentials at their atoms. The insulator's edges are medians over 6 cells of the glass alone, which PET-MAD quenched and r²SCAN relaxed. They are from PBE0 with 1/ε∞ of exact exchange, in one snapshot of PET-MAD's zero-point and 300 K vibrations. The sheet is cut from the 2H crystal, as r²SCAN+rVV10 relaxes that. Its edges are the free sheet's in HSE06, each moved as spin–orbit coupling moves r²SCAN's. The code is our DFT code, but for the crystal, the spin–orbit shifts and the glass's ε∞, which are VASP's. VASP is version 6.6.1, in our patched build r9 for the channel, and our patched build r10 for the permittivity. Stacks and cells of the glass are tested by their structures, with limits of our own, and those that fail are left out of the means. A stack fails if its film flew apart in the melt, if its film is polarised, if it holds a molecule of N₂, or if it partly crystallised. A cell of the glass fails for either of the last two reasons, and also counts as partly crystallised if neighbouring cations' bond-order vectors q₆ overlap by over 0.5 on average. One with a bond between two anions is also run in r²SCAN on 2×2×2 k-points, and fails unless it has a gap of at least 0.5 eV there. Any that fail several tests are counted under only one. The method's own check against measurements was made without these tests. A film counts as polarised if its ions' formal charges, such as −2 for O, add up to a dipole of over 15 e Å, or if its potential varies by over 1 eV with depth. That potential is r²SCAN's at the atoms, less the bulk glass's, averaged over each of six layers 3 Å deep, and without the part that the two surfaces share in the median of this design's films. In 1 of the 6 cells of the glass that count, the relaxation stopped with a force of over 0.1 eV/Å left. The largest is 0.13 eV/Å. PET-MAD gives forces in two ways, as the gradient of its energy and by a quicker direct prediction, which needn't agree with it. The glass alone was quenched with the gradient. The stacks, and the glasses in the method's own check against measurements, were quenched with the direct forces. In 2 of the 14 stacks that count, the film has a bond between two anions. The optical permittivity is from r²SCAN in VASP.", "check_against_measurements": {"summary": "This method failed its check, against 20 barriers for holes by photoemission on MoS₂ and WS₂ of one or more layers. A change of insulator was 1.31 eV off (root mean square), where 0.5 was allowed and predicting no change gives 1.28. The values were 1.0 eV off, and the worst, one each of TiO₂ and ZnO, 2.5 eV. Three changes of channel on silica were 0.95 eV off, against 0.57. Six conduction edges by internal photoemission were from 0.4 eV too low to 1.4 eV too high. These figures are from before hydrogen was tethered to the anions in the melt. The channel's gap, which the barrier for electrons subtracts, is unchecked, as are the density, the permittivity and the bonds.", "properties": {}}, "caveats": ["A stack has a gap if r²SCAN gives it over 0.3 eV at its one k-point. The others are averaged in, and the mean is unsound if they are the majority.", "By our own rule, a cell is partly crystallised if its cations' strongest Bragg peak is over half a perfect crystal's. Glassy ones have 0.15 to 0.4 of it, and some lie between.", "The hybrid's gaps of these glasses can miss those of real films by about 2 eV either way. Silica's is 9.9 eV against a measured 8.9 (Afanas'ev and Stesmans, 2000).", "The quick quench leaves defects in some films, such as molecules of water, or silicon with under four anions."], "caution": "Some of these results are doubtful; see the notes after them.", "percent_of_stacks_with_a_gap": 92.857, "channel_gap_ev": 1.373, "values": {"electron_barrier_ev": -0.492, "hole_barrier_ev": 2.535, "insulator_gap_ev": 3.416, "density_g_cm3": 4.31, "optical_permittivity": 5.61}, "standard_errors_of_sampling": {"electron_barrier_ev": 0.091, "hole_barrier_ev": 0.085, "insulator_gap_ev": 0.107, "density_g_cm3": 0.077, "optical_permittivity": 0.121}, "standard_deviation_between_stacks_ev": 0.245, "with_the_glass_edges_from": {"r2scan": {"electron_barrier_ev": -0.81, "hole_barrier_ev": 2.054}, "hse06": {"electron_barrier_ev": -0.519, "hole_barrier_ev": 2.567}, "dielectric_dependent_pbe0_at_rest": {"electron_barrier_ev": -0.347, "hole_barrier_ev": 2.581}}, "tests_of_the_structures": {"stacks": {"calculated": 16, "passed": 14, "polarised": 2}, "cells_of_the_glass": {"calculated": 6, "passed": 6}}, "estimate_for_four_sheets": {"how": "No such stack was calculated. Four free sheets' edges are placed by the potentials at their outermost sheet's atoms, in the monolayer's line-up. They are from a 6×6 k-mesh, which can widen the gap by about 0.1 eV.", "electron_barrier_ev": -0.472, "hole_barrier_ev": 2.528, "channel_gap_ev": 1.36}, "definitions": "The barrier for holes is the channel's valence edge less the insulator's, and that for electrons is the insulator's conduction edge less the channel's. By our own rule, the glass's valence edge passes over one filled level for every 20 anions, which in oxides usually puts it 0.2 to 0.7 eV under the highest, and with nitrogen can put it further. Its conduction edge passes over up to as many empty levels that are spread over fewer than ten atoms.", "notes_on_the_results": {"caveats": ["The barriers rest on the dipoles of the film's faces, which the potential and the assumed amount of hydrogen set, and the standard errors leave that out. The potential feels no long-range field, and nothing keeps a film unpolarised. So a stack's barriers are for the film's middle, between faces whose own can differ by up to 1 eV in the stacks that count. An insulator that is grown on a sheet may meet it quite differently, and its screening of the sheet's gap isn't included."]}, "run_times": ["r²SCAN and HSE06 on the channel in our DFT code, 2 runs (3 to 12 atoms): 17 to 235 s each on 16 vCPUs (AMD EPYC, Intel Xeon).", "melt and quench of the film with PET-MAD, 16 runs (151 atoms): 1,880 to 4,474 s each on 4 vCPUs (AMD EPYC).", "relaxation of the sheet on the film with PET-MAD and D3, 16 runs (187 atoms): 391 to 806 s each on 4 vCPUs (AMD EPYC).", "r²SCAN+rVV10 relaxation of the stack in our DFT code, 16 runs (187 atoms): 112 to 681 s each on 16 vCPUs (AMD EPYC, Intel Xeon).", "melt, quench and vibrations of the glass with PET-MAD, on its energy's gradient, 6 runs (102 atoms): 2,019 to 2,619 s each on 4 vCPUs (Intel Xeon).", "r²SCAN relaxation of the glass in our DFT code, 6 runs (102 atoms): 209 to 854 s each on 16 vCPUs (AMD EPYC, Intel Xeon).", "levels of the glass in our DFT code, once with HSE06 and twice with dielectric-dependent PBE0, 6 runs (102 atoms): 302 to 811 s each on 16 vCPUs (AMD EPYC, Intel Xeon)."]}